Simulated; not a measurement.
{"material": "amorphous SiO₂/largely crystalline HfO₂ with an oxide layer of 50% Be and 50% Mg, at 10.9×10¹⁴ cations/cm²", "family": "thinner and thicker dipole layers between amorphous silica and largely crystalline hafnia", "design": {"dopant": "Be", "codopant": "Mg", "share": 50, "cations": 12}, "added_cations_1e14_per_cm2": {"Be": 5.44, "Mg": 5.44}, "method": "Learned potentials made this structure. NEP89 quenched the two films, and PET-MAD relaxed them, and then, with every mass set to 25 u, melted the middle of the stack at 5000 K, held it at 3200 K for 4.5 ps, cooled it to 1400 K in 9 ps and then to 100 K, and relaxed it. r²SCAN at 500 eV (PAW, Γ point, dipole correction) then relaxed it for up to 12 steps, towards 0.12 eV/Å. Atoms tagged 0 stayed where the potentials put them, and those tagged 2 moved as one body. The undoped stacks' and crystalline oxides' values were calculated beforehand in the DFT code, with the same PAW files. A threshold shift is the vacuum step of a blank, which is the same stack with a layer of HfO₂, less this stack's. The blank's layer has as many cations as this one. What HSE06 adds to the blank is taken from a blank with eight. No cell was tested for whether bonds still join the silica to the hafnia.", "check_against_measurements": "At this dose the method failed its check. With La, Al and Y, mean shifts from the blank were 0.37 V off, where predicting no shift gives 0.29, though the three came out in the measured order. From the stack with no layer, which wasn't the check's zero, they were 0.20 V off. The measured values were interpolated or scaled from other doses, and the other elements and quantities are unchecked at this one. No measured shift was compared for Be. Measured with Mg alone, in other stacks: −0.2 V (Ritzenthaler et al., ICICDT 2015) and −0.5 V (Sato et al., VLSI Symposium 2008), both at unknown doses.", "limits": "There is no silicon channel, gate metal or fixed charge, and the layer was put at the interface by hand. The potentials have no explicit long-range electrostatics. PET-MAD's energies favour large dipoles more than r²SCAN's do, so it probably exaggerates differences between layers. The slab's free faces can set its gap. The melt's height is fixed by an assumed volume for each oxide, which the added thickness mostly repeats.", "note": "This is one small glass. Its step scatters from glass to glass by 0.6 to 1.2 V, depending on the layer, so only the mean of many is a prediction. A state's shares are as the DFT code divides it among the atoms, and another division would give other shares.", "zero_of_the_shifts": "The blank only adds HfO₂ to HfO₂, which should shift nothing, yet its vacuum step lies 0.41 ± 0.05 V from that of the stack with no layer, for an unknown cause. So the zero of these shifts is unsure by about that much, and those from the blank were mostly more negative than the measured ones. This layer's mean shift is negative from the blank and positive from the stack with no layer, so the calculation doesn't show which way it moves a threshold.", "threshold_shift_of_all_cells_V": {"mean": -0.399, "standard_error": 0.084, "cells": 128, "mean_from_the_stack_with_no_layer": 0.011}, "r2SCAN": {"vacuum_step_hafnia_less_silica_eV": -2.25, "slab_gap_eV": 3.627, "highest_filled_state_shares": {"O": 0.95, "Si": 0.03, "Hf": 0.0, "Mg": 0.02, "Be": 0.01}, "lowest_empty_state_shares": {"O": 0.39, "Si": 0.0, "Hf": 0.6, "Mg": 0.0, "Be": 0.0}, "threshold_shift_V": 0.447, "largest_force_left_eV_per_angstrom": 0.103, "dopants": {"Be": {"effective_coordination_number": 3.43, "oxygen_bond_angstrom": 1.587, "share_of_its_oxygens_on_Si": 0.38, "share_of_its_oxygens_on_Hf": 0.56}, "Mg": {"effective_coordination_number": 4.55, "oxygen_bond_angstrom": 2.053, "share_of_its_oxygens_on_Si": 0.28, "share_of_its_oxygens_on_Hf": 0.84}}, "Si_O_Si_bridges": 41, "oxygens_on_one_Si": 14, "O_O_bonds": 0}, "structure_from_the_learned_potentials": {"cell_angstrom": [10.5, 10.5, 28.0], "elements": "O O Si O O O O O O Si Si O Si Si Si O O O Si O O O Si O O O Si Si O O Si O O O Si O Si O O Si O O O O O Si O Si O Si Si O O Si Si Si O O O O O Si O O O O Si Si O O O O Hf Hf O Hf O O Hf O Hf O O Hf Hf O Hf O Hf O O O O O O Hf O O O O O Hf O Hf O O Hf Hf O O Hf O O O O O O O O O Hf O O O O Hf O O Hf Hf Hf O O Hf O Hf Hf O O O O O Hf O Mg O Mg O Be O O O Be O Be Be O O Be Be O O O Mg Mg O Mg Mg", "tags": "100001000111110101000100000111101001000111011101100111001001000100101010111212121111222121222211111122111121212122212122121122121111222222221122111111111111111111111111", "positions_angstrom": [[5.324, 4.496, 10.014], [2.27, 1.735, 8.226], [4.449, 5.534, 6.028], [8.019, 7.15, 5.036], [8.524, 3.012, 6.26], [9.33, 4.873, 10.836], [5.318, 6.712, 5.287], [0.569, 9.319, 8.476], [6.514, 10.289, 7.526], [2.686, 0.722, 9.441], [10.019, 6.054, 11.788], [5.616, 8.492, 9.325], [10.453, 2.134, 18.445], [0.23, 1.138, 11.313], [6.81, 8.898, 8.343], [7.468, 2.099, 12.856], [5.598, 1.404, 5.663], [8.313, 9.054, 8.974], [6.651, 0.181, 5.928], [6.735, 7.722, 7.233], [9.37, 0.597, 7.679], [8.864, 6.959, 12.404], [8.494, 4.187, 7.373], [1.124, 5.967, 8.151], [9.398, 8.479, 6.726], [2.342, 7.92, 7.004], [1.857, 1.486, 6.638], [9.394, 3.476, 10.042], [3.962, 1.198, 10.308], [0.392, 5.378, 13.046], [7.76, 1.41, 11.396], [7.057, 4.287, 8.073], [4.566, 0.774, 12.884], [2.818, 5.676, 5.934], [5.484, 4.293, 8.418], [0.536, 3.112, 14.617], [4.62, 2.615, 6.161], [8.17, 0.663, 5.491], [8.886, 5.684, 6.956], [4.458, 7.98, 10.338], [0.598, 6.774, 10.738], [5.29, 6.907, 11.272], [1.88, 10.378, 6.406], [3.092, 7.214, 9.818], [2.128, 4.707, 10.271], [1.748, 6.163, 9.731], [4.791, 5.529, 7.623], [1.582, 2.208, 13.791], [3.883, 4.886, 12.183], [1.972, 9.331, 7.639], [1.638, 6.504, 6.685], [0.114, 2.633, 10.71], [9.191, 0.557, 11.368], [5.245, 5.288, 11.427], [9.27, 1.555, 6.356], [6.573, 7.714, 5.614], [8.018, 2.616, 10.325], [0.367, 1.914, 6.079], [4.869, 4.063, 5.428], [6.448, 0.503, 11.022], [4.868, 2.918, 7.762], [9.285, 6.987, 6.074], [3.149, 9.836, 8.631], [6.46, 5.038, 12.48], [9.59, 3.572, 8.401], [6.321, 9.27, 5.141], [4.841, 0.322, 11.392], [9.541, 9.507, 7.982], [1.411, 0.446, 10.436], [3.066, 2.214, 5.841], [2.445, 3.178, 12.828], [0.346, 6.641, 5.683], [5.188, 4.341, 18.84], [10.179, 6.931, 17.144], [10.311, 0.654, 19.148], [3.186, 0.666, 21.427], [6.7, 8.246, 18.615], [8.436, 9.758, 20.948], [4.839, 9.484, 15.383], [6.684, 7.353, 22.962], [1.512, 9.485, 18.9], [6.803, 3.02, 15.902], [10.161, 5.761, 19.152], [6.292, 1.595, 17.139], [10.185, 5.914, 21.438], [3.182, 4.539, 22.912], [8.439, 3.249, 22.535], [4.836, 3.226, 14.152], [4.937, 8.5, 22.532], [6.761, 5.514, 19.379], [1.437, 7.03, 21.146], [4.934, 1.784, 21.142], [4.936, 7.032, 21.144], [3.184, 9.79, 22.895], [10.203, 8.544, 18.614], [8.41, 4.326, 18.815], [5.15, 5.555, 17.192], [7.18, 5.778, 15.006], [2.329, 1.29, 14.901], [3.274, 5.28, 19.251], [10.184, 7.352, 22.961], [3.186, 5.913, 21.439], [3.086, 8.258, 18.89], [1.359, 4.597, 18.853], [7.846, 0.166, 17.034], [1.571, 5.985, 17.402], [6.685, 5.916, 21.436], [6.91, 3.66, 13.945], [10.19, 2.099, 22.955], [9.369, 2.588, 17.333], [8.436, 8.503, 22.533], [6.82, 3.051, 18.652], [8.441, 4.508, 20.956], [1.44, 1.783, 21.136], [1.431, 9.755, 20.948], [8.339, 5.651, 17.22], [6.688, 9.795, 22.904], [10.136, 3.301, 19.531], [4.941, 9.756, 20.949], [10.19, 4.542, 22.913], [4.88, 9.376, 18.828], [3.186, 2.096, 22.962], [8.519, 8.298, 16.644], [1.485, 2.661, 18.041], [4.931, 4.506, 20.956], [4.935, 3.249, 22.537], [8.796, 3.906, 14.562], [6.686, 4.542, 22.907], [1.337, 9.925, 15.31], [8.203, 9.498, 18.698], [6.655, 7.067, 16.559], [3.151, 0.364, 19.352], [8.434, 7.032, 21.144], [10.188, 0.664, 21.429], [6.686, 2.102, 22.958], [1.436, 8.499, 22.533], [6.686, 0.667, 21.43], [3.188, 7.35, 22.964], [10.185, 9.793, 22.904], [8.437, 1.783, 21.142], [0.824, 8.011, 15.811], [6.282, 8.186, 14.824], [1.438, 3.248, 22.534], [1.436, 4.504, 20.953], [9.473, 2.154, 15.416], [3.085, 9.111, 14.702], [4.462, 4.135, 15.909], [3.102, 5.059, 14.848], [8.602, 5.189, 15.574], [4.708, 0.13, 17.287], [0.758, 1.113, 12.865], [4.447, 2.871, 17.522], [2.6, 4.187, 11.588], [5.596, 0.861, 15.204], [4.887, 1.634, 14.06], [10.268, 4.462, 14.22], [4.824, 8.112, 16.96], [10.15, 5.65, 15.512], [8.761, 9.809, 16.065], [3.568, 4.183, 13.61], [1.737, 10.423, 17.16], [4.258, 9.29, 11.277], [9.856, 0.097, 15.341], [1.479, 6.167, 14.796], [7.18, 6.861, 13.28], [6.603, 0.29, 19.268], [3.437, 6.72, 17.647], [3.047, 1.42, 17.594]]}, "structure_after_r2SCAN": {"cell_angstrom": [10.5, 10.5, 28.0], "elements": "O O Si O O O O O O Si Si O Si Si Si O O O Si O O O Si O O O Si Si O O Si O O O Si O Si O O Si O O O O O Si O Si O Si Si O O Si Si Si O O O O O Si O O O O Si Si O O O O Hf Hf O Hf O O Hf O Hf O O Hf Hf O Hf O Hf O O O O O O Hf O O O O O Hf O Hf O O Hf Hf O O Hf O O O O O O O O O Hf O O O O Hf O O Hf Hf Hf O O Hf O Hf Hf O O O O O Hf O Mg O Mg O Be O O O Be O Be Be O O Be Be O O O Mg Mg O Mg Mg", "tags": "100001000111110101000100000111101001000111011101100111001001000100101010111212121111222121222211111122111121212122212122121122121111222222221122111111111111111111111111", "positions_angstrom": [[5.259, 4.441, 9.988], [2.27, 1.735, 8.226], [4.449, 5.534, 6.028], [8.019, 7.15, 5.036], [8.524, 3.012, 6.26], [9.336, 4.838, 10.774], [5.318, 6.712, 5.287], [0.569, 9.319, 8.476], [6.514, 10.289, 7.526], [2.716, 0.725, 9.425], [10.068, 6.025, 11.677], [5.58, 8.53, 9.276], [10.437, 2.129, 18.012], [0.286, 1.08, 11.316], [6.81, 8.898, 8.343], [7.521, 2.026, 12.797], [5.598, 1.404, 5.663], [8.311, 9.054, 8.98], [6.651, 0.181, 5.928], [6.735, 7.722, 7.233], [9.37, 0.597, 7.679], [8.948, 6.966, 12.291], [8.494, 4.187, 7.373], [1.124, 5.967, 8.151], [9.398, 8.479, 6.726], [2.342, 7.92, 7.004], [1.857, 1.486, 6.638], [9.42, 3.421, 10.028], [4.009, 1.179, 10.294], [0.499, 5.306, 12.853], [7.815, 1.322, 11.358], [7.057, 4.287, 8.073], [4.623, 0.579, 12.861], [2.818, 5.676, 5.934], [5.484, 4.293, 8.418], [0.585, 3.06, 14.43], [4.62, 2.615, 6.161], [8.17, 0.663, 5.491], [8.886, 5.684, 6.956], [4.444, 7.962, 10.266], [0.62, 6.787, 10.655], [5.339, 6.92, 11.169], [1.88, 10.378, 6.406], [3.105, 7.173, 9.764], [2.095, 4.667, 10.169], [1.76, 6.146, 9.679], [4.791, 5.529, 7.623], [1.719, 2.207, 13.691], [3.821, 5.01, 12.08], [1.972, 9.331, 7.639], [1.638, 6.504, 6.685], [0.124, 2.592, 10.764], [9.256, 0.48, 11.394], [5.211, 5.312, 11.338], [9.27, 1.555, 6.356], [6.573, 7.714, 5.614], [8.065, 2.515, 10.275], [0.367, 1.914, 6.079], [4.869, 4.063, 5.428], [6.494, 0.41, 10.988], [4.868, 2.918, 7.762], [9.285, 6.987, 6.074], [3.149, 9.836, 8.631], [6.482, 5.036, 12.28], [9.59, 3.572, 8.401], [6.321, 9.27, 5.141], [4.876, 0.238, 11.321], [9.541, 9.507, 7.982], [1.45, 0.417, 10.412], [3.066, 2.214, 5.841], [2.51, 3.139, 12.645], [0.346, 6.641, 5.683], [5.196, 4.341, 18.437], [10.158, 6.933, 16.796], [10.307, 0.651, 18.711], [3.195, 0.643, 20.97], [6.687, 8.256, 18.159], [8.445, 9.735, 20.492], [4.869, 9.592, 14.865], [6.694, 7.33, 22.505], [1.54, 9.471, 18.446], [6.667, 3.229, 15.699], [10.19, 5.743, 18.717], [6.302, 1.592, 16.846], [10.194, 5.891, 20.982], [3.191, 4.517, 22.455], [8.448, 3.226, 22.078], [4.883, 3.222, 13.807], [4.946, 8.478, 22.076], [6.78, 5.515, 18.948], [1.446, 7.007, 20.689], [4.943, 1.762, 20.685], [4.945, 7.009, 20.687], [3.193, 9.767, 22.438], [10.204, 8.539, 18.226], [8.404, 4.295, 18.386], [5.185, 5.597, 16.82], [7.22, 5.805, 14.668], [2.557, 1.388, 14.805], [3.272, 5.268, 18.809], [10.193, 7.329, 22.504], [3.195, 5.89, 20.982], [3.098, 8.229, 18.422], [1.381, 4.578, 18.388], [7.877, 0.179, 16.625], [1.581, 6.016, 16.976], [6.694, 5.893, 20.979], [6.96, 3.711, 13.74], [10.199, 2.076, 22.498], [9.304, 2.573, 16.936], [8.445, 8.481, 22.076], [6.822, 3.034, 18.353], [8.45, 4.485, 20.499], [1.449, 1.761, 20.68], [1.44, 9.732, 20.491], [8.345, 5.69, 16.858], [6.697, 9.773, 22.448], [10.153, 3.294, 19.104], [4.95, 9.734, 20.492], [10.2, 4.519, 22.456], [4.84, 9.382, 18.345], [3.195, 2.073, 22.505], [8.525, 8.308, 16.242], [1.454, 2.647, 17.567], [4.94, 4.483, 20.499], [4.944, 3.226, 22.08], [8.846, 3.881, 14.303], [6.695, 4.52, 22.45], [1.312, 9.862, 14.844], [8.216, 9.491, 18.254], [6.633, 7.126, 16.166], [3.152, 0.327, 18.887], [8.443, 7.01, 20.687], [10.197, 0.642, 20.972], [6.695, 2.079, 22.501], [1.445, 8.476, 22.076], [6.695, 0.644, 20.973], [3.197, 7.327, 22.508], [10.194, 9.771, 22.447], [8.446, 1.761, 20.685], [0.813, 8.004, 15.393], [6.318, 8.252, 14.394], [1.448, 3.225, 22.078], [1.445, 4.481, 20.496], [9.456, 2.057, 15.021], [3.08, 9.136, 14.279], [4.614, 4.09, 15.612], [3.151, 5.0, 14.683], [8.623, 5.212, 15.267], [4.689, 0.147, 16.818], [0.931, 0.987, 12.848], [4.434, 2.849, 17.198], [2.564, 4.225, 11.498], [5.818, 0.937, 14.909], [5.017, 1.671, 13.828], [10.333, 4.422, 14.036], [4.814, 8.159, 16.46], [10.175, 5.618, 15.215], [8.732, 9.796, 15.635], [3.595, 4.179, 13.426], [1.678, 10.369, 16.704], [4.223, 9.244, 11.224], [9.835, 0.056, 14.918], [1.535, 6.138, 14.576], [7.188, 6.926, 12.982], [6.593, 0.302, 18.807], [3.466, 6.71, 17.154], [2.985, 1.43, 16.927]]}, "run_times": ["melt and quench of 2 cells with the learned potential PET-MAD, 64 runs (168 atoms): 2,767 to 6,503 s each on 4 vCPUs (AMD EPYC, Intel Xeon).", "r²SCAN relaxation, 128 runs (168 atoms): 121 to 727 s each on 16 vCPUs (AMD EPYC, Intel Xeon).", "HSE06 single point, 4 runs (168 atoms): 395 to 955 s each on 16 vCPUs (AMD EPYC, Intel Xeon)."]}